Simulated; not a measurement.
{"formula": "Li2HgZnF8", "space_group": "C2/m", "property": "orbital make-up of the electronic states", "method": {"name": "r²SCAN, with Löwdin's projections of the states", "program": "our DFT code", "known_error": "In our tests on 61 crystals, our DFT code and VASP agreed within 0.05 eV on a centre and 1 point on a share nine times in ten, but another choice of orbitals often changes a share by 10 to 60% of itself, and typically moves a centre by 0.1 eV, or by 0.3 for an early metal's d and 0.7 for a metal's p."}, "notes": ["Our DFT code projects the states on free atoms' orbitals, made orthogonal by Löwdin's method, and our own script averages over energy, so counts and shares are approximate.", "A shell's centre is the mean energy of the middle 80% of its filled states, over all its element's atoms, and its marks are the means around their 10% and 90% points. Its count includes its share of the bonds, so a formally empty shell has one too.", "What a shell has below the lowest energy that is counted, as in the 2s bands of N, O and F, is left out, so its count can be short.", "In our tests against measurement (in arXiv:1505.05245 and arXiv:2007.11150), r²SCAN put the d states of Zn and Cd 1.6 to 3.2 eV too high.", "Energies are from the Fermi level, and states are counted down to −12 eV, or −17 for Hg 5d and Zn 3d. A shell may have gaps between its marks, so its centre is a mean and needn't be a level. Weight in a distant band can pull a mark far out, and the centre too.", "Densities of states are of both spins, and are converged to about 5%, except beside narrow peaks and in dips. Those at the Fermi level are averaged over about 0.1 eV, so beside a steep edge they take in its tail.", "The rest of the states lies in shells that aren't named, such as most elements' outer s, or in no orbital, as between the atoms. Most metals' empty p shells aren't projected on, so their neighbours' counts and shares take in part of that weight.", "These states are calculated without spin–orbit coupling, which would split Hg 5d.", "The remaining notes are on the crystal's structure and ground state.", "Without a U, r²SCAN can turn an insulating oxide or halide with moments into a metal.", "r²SCAN can give a metal moments that are too large, or that the real one lacks, and can choose the wrong order."], "caution": "The crystal's structure or ground state is in some doubt; see the notes after the results.", "structure": {"cell": {"a": 6.609, "b": 6.373, "c": 6.683, "beta": 95.12}, "sites": [["Li", "4i", 0.492, 0, 0.7192], ["Hg", "2a", 0, 0, 0], ["Zn", "2c", 0, 0, 0.5], ["F", "4g", 0, 0.3153, 0], ["F", "4h", 0, 0.2956, 0.5], ["F", "4i", 0.1989, 0, 0.2541], ["F", "4i", 0.2038, 0, 0.7163]], "relaxed_in": "r²SCAN", "starting_structure": "a calculated one from the Alexandria database"}, "values": {"filled_shells": {"Hg 5d": {"electrons_per_atom": 9.4, "centre_eV": -5.7, "lower_mark_eV": -7.1, "upper_mark_eV": -2.1}, "Zn 3d": {"electrons_per_atom": 9.7, "centre_eV": -4.55, "lower_mark_eV": -5.6, "upper_mark_eV": -1.9}, "F 2p": {"electrons_per_atom": 5.7, "centre_eV": -2.55, "lower_mark_eV": -5.2, "upper_mark_eV": -1.1}}, "states_at_the_fermi_level_per_eV_per_atom": 0.25, "mean_states_per_eV_per_atom_in_ranges_from_the_fermi_level": {"−1.5 to 0 eV": 0.6, "−0.3 to 0 eV": 0.2, "0 to 0.3 eV": 0.29, "0 to 1.5 eV": 0.11}, "shares_at_the_fermi_level_percent": {"F 2p": 68, "Hg 5d": 16, "Zn 3d": 14, "the rest": 2}, "states_at_the_fermi_level_per_eV_per_atom_of_its_element": {"Hg 5d": 0.49, "Zn 3d": 0.42, "F 2p": 0.25}}, "ground_state": {"method": "r²SCAN", "program": "our DFT code", "energy_above_hull_meV_per_atom": 35, "magnetic_order": "ferromagnetic", "kind_of_order_is_decided_in_this_method": false}, "notes_on_the_results": {"notes": ["Within 1.5 eV of the Fermi level the density of states, per eV and atom and averaged over about 0.1 eV, is highest (1.53) at the lower end of that range. Within 1.5 eV of the Fermi level it is lowest (0.000) at the upper end of that range.", "The remaining notes are on the crystal's structure and ground state.", "The magnetic order is undecided, since the lowest states are too close to rank with confidence."]}, "run_times": {"this_property": ["Our DFT code, r²SCAN single point with density of states (12 atoms, 384 k-points, 1,960-point k-mesh for the density of states, spin-polarised): 76 s on 16 vCPUs (Intel Xeon)."]}}